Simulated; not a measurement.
{"formula": "BaCuTeF", "space_group": "P4/nmm", "property": "the gap in a hybrid made for molecules, with unscreened exchange at long range", "method": {"name": "a long-range corrected hybrid, starting from the crystal as relaxed in r²SCAN", "program": "dft", "settings": {"hybrid": "CAM-B3LYP"}, "run_in": "CAM-B3LYP", "as_run": ["The DFT code calculated the crystal as relaxed in r²SCAN, with no atom moved, in CAM-B3LYP, which has 19% exact exchange at short range and 65% at long range, with parameters fitted to molecules."], "in_general": "CAM-B3LYP (Yanai et al., 2004) and LC-ωPBE (Vydrov and Scuseria, 2006) lack a crystal's screening. Spin–orbit coupling and zero-point motion are left out. Allowing for those, in our tests CAM-B3LYP's gaps were 1 to 3 eV too wide in semiconductors and main-group oxides, and LC-ωPBE's 4 to 5, reaching 5 and 7 with partly filled d shells. CAM-B3LYP was within about 1 eV in alkali halides and alkaline-earth fluorides. The DFT code gives the levels and the moments. Our own scripts find the band edges, taking levels between the k-mesh's points from a like hybrid of shorter range.", "caveats": ["Spin–orbit coupling, which is left out, may narrow this gap. In our tests on 257 tellurides, pooled over methods from PBE and r²SCAN to hybrids and G₀W₀, it took 0.2 eV off the gap in the median, and up to 0.6."]}, "notes": ["The DFT code calculated the crystal as relaxed in r²SCAN, with no atom moved, in CAM-B3LYP, which has 19% exact exchange at short range and 65% at long range, with parameters fitted to molecules."], "values": {"band_gap_by_CAM-B3LYP_in_eV": 4.54}, "structure": {"origin_choice": 2, "cell": {"a": 4.422, "c": 9.415}, "sites": [["Ba", "2c", 0.25, 0.25, 0.3433], ["Cu", "2a", 0.75, 0.25, 0], ["Te", "2c", 0.25, 0.25, 0.8401], ["F", "2b", 0.75, 0.25, 0.5]], "relaxed_in": "r²SCAN", "starting_structure": "a calculated one from the Materials Project"}, "notes_on_the_results": {"notes": ["Band gap (CAM-B3LYP): 4.54 eV, direct, at Γ. Spin–orbit coupling, which is left out, may narrow this gap. In our tests on 257 tellurides, pooled over methods from PBE and r²SCAN to hybrids and G₀W₀, it took 0.2 eV off the gap in the median, and up to 0.6. r²SCAN's own gap is 1.23 eV, and direct."]}, "run_times": {"this_calculation": ["CAM-B3LYP single point (8 atoms, 72 k-points): 82 s on 16 vCPUs (Intel Xeon)."]}}